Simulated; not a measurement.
{"formula": "MnH2S2", "space_group": "C2/m", "property": "magnetic ground state among collinear orders", "method": {"name": "r²SCAN+rVV10", "program": "dft", "known_error": "On insulators without a U in our tests, it told rightly whether a magnet has a net moment or is an antiferromagnet in 124 of 135, missed measured ordered moments by 0.4 μB on average, and gave an order to 9 of 22 that really have none. Its competing phases and elements may have used any of our builds. Put on one zero, their energies agreed within 0.13 meV per atom in nine of ten, but about one magnetic run in fifty ended in another state."}, "notes": ["The moments are spins alone, and a site's is that within a sphere whose radius is about 0.4 of its atom's shortest bond.", "Without a U, the gap in r²SCAN+rVV10 of a compound with moments on an open d shell can be several times too narrow."], "caution": "Some of these results are doubtful; see the notes after them.", "values": {"magnetic_order": "antiferromagnetic", "kind_of_order_is_decided_in_this_method": true, "net_moment_μB_per_formula_unit": 0.0, "site_moments_μB": {"Mn": [2.92, -2.92], "S": [0.12, -0.12, 0.02, -0.02]}, "list_of_orders": [{"order": "spins opposed in none of the Mn–Mn pairs at 3.35 Å and all at 8.36 Å", "energy_meV_per_magnetic_atom": 0.0}, {"order": "spins opposed in none of the Mn–Mn pairs at 3.35 Å and half at 8.36 Å", "energy_meV_per_magnetic_atom": 0.0}, {"order": "parallel spins", "energy_meV_per_magnetic_atom": 0}, {"order": "spins opposed in 1/3 of the Mn–Mn pairs at 3.35 Å and all at 8.36 Å", "energy_meV_per_magnetic_atom": 1.5}, {"order": "the ground state's order (spins opposed in 1/3 of the Mn–Mn pairs at 3.35 Å and none at 8.36 Å)", "energy_meV_per_magnetic_atom": 1.5}]}, "structure": {"cell": {"a": 5.735, "b": 3.338, "c": 8.382, "beta": 90.98}, "sites": [["Mn", "2a", 0, 0, 0], ["H", "4i", 0.0511, 0, 0.5281], ["S", "4i", 0.3306, 0, 0.8419]], "relaxed_in": "r²SCAN+rVV10", "starting_structure": "a calculated one from the Alexandria database"}, "ground_state": {"method": "r²SCAN+rVV10", "program": "dft", "energy_above_hull_meV_per_atom": 79}, "notes_on_the_results": {"notes": ["By their coarse meshes of k-points, the list's energies can be several meV off.", "Spins are opposed in half of the Mn–Mn pairs at 3.32 Å and in none at 3.34 Å. The spins form (100) layers 2.9 Å apart, two up and two down.", "This is the lowest state found from 15 collinear starts. The list's distances and energies, per Mn, are from rougher runs with fewer k-points, on the structure relaxed from parallel spins. With the two compared states relaxed and with the full k-points, this state lies 5.1 meV per Mn below parallel spins. The order that is lowest in the list ends 5.1 meV per Mn above this one. The list leaves out further states, from +20 up.", "By our own fit to the orders' energies, the couplings compete. So a non-collinear order, which this search leaves out, may be lower on the undistorted crystal, although this order's distortion can make up for that.", "In its magnetic order, a distortion shifts atoms by up to 0.03 Å, which is averaged out in the structure that is given."]}}